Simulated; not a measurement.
{"film": "CoSi", "face": "CoSi(100)", "precursor": "Co(iPr-dad)2", "co_reactants": ["SiHCl3", "H2"], "abbreviations": {"iPr-dad": "1,4-diisopropyl-1,4-diazabutadiene, C8H16N2"}, "about": "A calculated cycle of thermal atomic layer deposition (ALD), in growth on one face of the film itself, so it says nothing of nucleation on another material. Its values are calculated, and use a measurement only where they say so. The precursor and the process may never have been tried, and volatility wasn't calculated. * marks an adsorbed species, (g) a gas and (s) a solid. Formulas show which atoms are joined, and no multiple bonds.", "caveat": "In rev-vdW-DF2's tests of this slab with Cl, CO and an adatom, a finer k-mesh than the energies' moved an energy of adsorption by up to 0.008 eV (0.5%), a wider cell (where the site was the same) by 0.005 eV (0.3%), and more held layers by 0.01 eV (0.7%), where the percentages are of those energies' mean size. The clean slab has no moment in rev-vdW-DF2, but r²SCAN+rVV10 has a magnetic state that is 20 meV an atom lower, which isn't used.", "series": ["Thermal ALD on CoSi(100) with SiHCl3 and then H2, in which the metal's precursor changes", "Thermal ALD on CoSi(100) from Co(iPr-dad)2, in which the co-reactant changes", "Thermal ALD from Co(iPr-dad)2 and SiHCl3 and then H2, in which the film or its face changes"], "conditions": "Co(iPr-dad)2 at 10 Pa for 2 s, then SiHCl3 at 100 Pa for 10 s, then H2 at 100 Pa for 10 s, each followed by 5 s in vacuum.", "method": {"slab": "The slab was cut from the crystal at rev-vdW-DF2's lattice (a = 4.419 Å), and is 7.5 Å thick, with its lowest 50% of atoms held and Co and Si outermost. In rev-vdW-DF2 it had the lowest surface energy, by only 1 to 3%, of 29 endings of 6 low-index faces that aren't polar, each in its smallest cell, at chemical potentials midway between those of the film's equilibria with its two neighbouring solids.", "dft": "Plane-wave PAW DFT in our DFT code. Each adsorbed fragment and each step was calculated alone on a slab about 11 to 14 Å wide. Learned potentials proposed poses and paths, and rev-vdW-DF2 gave the structures and the adsorbates' harmonic vibrations. r²SCAN+rVV10, optB88-vdW and RPBE are single points on those. optB88-vdW is close kin to rev-vdW-DF2, so their agreement shows little. RPBE has no dispersion, and can leave a molecule unbound on those structures, which acts as a false barrier to its landing, so its kinetics means little for bulky precursors. r²SCAN+rVV10 would make this slab a magnet, so for states with a moment it ran without spin, and rev-vdW-DF2's change with spin was added. ", "network": "The steps were listed by rule: the loss of each ligand, the scissions of small fragments, chosen transfers of H and of ligands, and the ways to volatile products. A step outside that list may be faster. A metal complex or silane that any of our cycles doses is taken only in the pose in which it lands, even where a step makes it on the face. Some have a form that is lower by 0.2 to about 2 eV, so such a step can be far too slow. A larger ligand breaks down only by the one or two routes that a rough search with the learned potential PET-MAD found easiest, and takes H in one order. That choice matters: for one Ru precursor, adding other cycles' carbon fragments cut the growth 7 to 600 times, and the precursor's own deposition thousands of times.", "rates": "Harmonic transition-state theory, on the adsorbates' own modes less a saddle's lowest, with those under 50 cm⁻¹ raised to that, and ideal gases with their full entropy. There's no tunnelling, and equivalent paths count once. Diffusion and a molecule's landing in its adsorbed state are assumed to have no barrier. An atom joins or leaves a solid, with no barrier, as a bare adatom. On a flat face a lone one usually lies well above the solid, so the last ligand may leave more easily at a real step or island. A metal atom can also do so with one of the face's O, as at a kink, and in a further run with one halogen. Either can give etching, which may or may not be real. Where DFT's layers of a compound film's own elements, or of Al or Zn, gather into islands, atoms also pass straight between those and the solids, which can speed etching as well as growth, though a step's values are a lone adatom's. Other atoms first have to leave theirs.", "simulation": "Our own mean-field rate equations, with 15 sites a nm² and nothing fitted to measurements, ran from the clean face for up to 100 cycles. Residues can go on building up for thousands, so even a growth that isn't marked as still changing may later fall, or stop. By-products never return, one with a metal, Si or B but no C or H leaves no faster than its vapour pressure in that functional allows (where it isn't also a reactant, and the calculated solids and 100 Pa of O2 can make it up; RPBE's is often many powers of ten above the others', and can give false etching), and the face keeps its structure. In a cycle, residues stay on top and block the face, and a solid that their chemical potentials favour is only noted. The precursor was also run by itself, on the steps that all its cycles on this face share, and once more with its metal's carbides, nitrides, oxides and phosphides free to grow and one atomic layer of the film within reach. Any carbon of its own can also become graphite, with no barrier, in a third such run, and in no other. In those three its own O, and its N except on a nitride, are crowded as its other fragments are. No other solid has a surface of its own, so the model can miss the growth of an oxide that ends a real window. The cycles ended sooner only where they repeated exactly, or were very slow to integrate. Any others are marked as still changing if their deposit varied by over 5% plus 0.005 atoms a nm² in the last 30, unless they swing. A swing's mean can depend on the time steps. The metal and each calculated compound of the film's two elements can grow, with no barrier to nucleation or to mixing, though a bare metal atom reaches a compound only through its pure solid, and one atomic layer of the earlier film can react in each cycle, or in the whole of a reactant's run by itself. Many windows rest on that depth. Si or B that nothing takes up stays adsorbed, so its dose limits itself by assumption. Bare foreign adatoms that are under 1e-20 a site name no solid, unless the face also holds islands of them, or bare carbon chains.", "crowding": "A fragment's binding weakens as in DFT's layers of it, or of one with the same two or more atoms other than H, and steeply beyond the densest, which a small cell can make too sharp for a large ligand. Any other, and NH3, is raised by the layer's spreading pressure times its van der Waals footprint, and if it's volatile by at most its binding. Any attraction in DFT's layers is left out, unless single atoms gather into islands. A gas with a calculated vapour pressure counts as volatile above 1e-4 Pa, a sharp switch that can itself start or stop the growth. Only this cycle's own layers lend their curves, so another cycle on this face may crowd the same fragment differently. A molecule that may lie on top of the layer takes almost no room, so one that evaporates slowly can pile up past a layer. A metal complex's saddle is raised as its reactants are, and any other by the mean of its two sides. There are no hydrogen bonds between unlike species, so NH3 and H2O are hindered too much. In 5678 of our rev-vdW-DF2 calculations of a fragment or a saddle in a layer of another, made after this rule was chosen, the mean rise was 0.52 eV, and 0.80 eV by this rule, whose mean error was 0.50 eV (77% of the rises' mean size). 40% of those layers were of O, CO, Cl or F, and 75% on pure metals. A full layer can jam, since a step's products need their whole size in it, which can give a false lack of growth. Growth can be very sensitive to those sizes: making one residue 7% smaller cut one cycle's a hundredfold, and giving fragments that differ only in H their own sizes, in place of one, moved some onsets by over 200 K, in several functionals alike. The model also assumes that H crowds only H, that bare metal atoms crowd only each other, that a co-reactant's own O, N, halogen, Si, B, Al or Zn species crowd only each other (but for O beside a halide or oxide precursor), and that all the rest crowd each other. In DFT's layers those groups do crowd each other. The assumption stands in for a real layer's defects and for reactions on top of it, so the groups' amounts can add up to more than a real face holds. One further run has a single group. Where a layer was calculated in two cells, and its lone fragment binds more strongly in the wider one than in the narrower, that gain is left out, as is any smaller repulsion."}, "checks_against_measurements": ["This model missed our pass mark against published processes (70% of each outcome right, and temperatures within 50 K, better than guessing their median and 75% in order). So did an earlier version, whose cases guided its changes. It ran at its own doses, on flat faces, and is fitted to no case, but wasn't built blind to any. Growth counted, self-limited or not, at any temperature that the paper tried, unless one foreign solid stayed favoured. The figures are rev-vdW-DF2's. Its new cases are too few for a pass. Of 6 processes that grew the metal, it grew it in 3, but all of those are just old cases with one more dose. In 6 that grew an oxide or a nitride, it grew no metal, but nothing else either. For 7 precursors, its temperatures of decomposition were a mean 219 K from the published ones (42% of the absolute temperature; +162 K with its sign), or 120 K (23%; +40 K) if their carbon can become graphite, against 85 K for guessing their median. Many of the published ones are only upper bounds, and one is disputed. On the old cases, which are no test of the changes, it grew the metal in 19 of the 24 that did (RPBE in 4, and rev-vdW-DF2 in 2 if every adsorbate crowds every other), and wrongly in 3 of the 11 that didn't. It was off by 78 K (16%; +58 K) in 18 lowest reported temperatures of growth, against 47 K for guessing, and by 267 K (50%; +255 K) in 8 of decomposition, or 126 K (24%; +37 K) with graphite, against 86 K. Temperatures outside 50 to 650 °C count as those ends, and without graphite 9 of the 15 precursors didn't decompose below 650 °C. Most of the processes that grew the metal burn the ligands of Ru, Rh or Ir, and none confirms the model's growth from a chloride, or of a silicide or an aluminide.", "Against the tabulated enthalpies of 26 whole reactions of 12 precursors (halides, carbonyls and RuO₄), for each molecule of precursor, the mean absolute error was 1.57 eV (47% of the mean size) in rev-vdW-DF2, 1.59 (47%) in r²SCAN+rVV10, 1.94 (57%) in optB88-vdW and 1.76 (52%) in RPBE. Every one was too far uphill in every method, so the methods' spread doesn't show this error. VASP repeated three of them in all but RPBE, and was a further 0.05 to 0.36 eV uphill (2% to 13% of the error). In rev-vdW-DF2, 93 differences between them of over 0.3 eV (5.1 on average) were 15% off, and 95% had the right sign. So rev-vdW-DF2 missed our pass mark (0.5 eV and 15%). For 3 that burn two precursors' ligands, the mean absolute error was 5.53 eV (8.9% of the mean size) in rev-vdW-DF2, 4.46 (7.1%) in r²SCAN+rVV10, 5.67 (9.1%) in optB88-vdW and 4.88 (7.8%) in RPBE. So rev-vdW-DF2 missed our pass mark (the same).", "Against 15 barriers of small molecules on Ru, Rh, Ir and NiAl, derived from measurements (three are those of functionals that match molecular beams, one of them RPBE), the mean absolute error was 0.41 eV (46% of the mean size) in rev-vdW-DF2, 0.50 (55%) in r²SCAN+rVV10, 0.35 (39%) in optB88-vdW and 0.16 (18%) in RPBE. On average rev-vdW-DF2 put the 7 from the gas 0.56 eV (77%) too low, the 5 splittings on the surface 0.29 eV (31%) too low and the 3 recombinations 0.28 eV (22%) too high. In rev-vdW-DF2, 29 differences between them of over 0.2 eV (0.87 on average) were 58% off, and 86% had the right sign. So rev-vdW-DF2 missed our pass mark (0.2 eV and 25%, with differences under 50% off and 85% right in sign). RPBE met it. Trends between faces are barely tested. No measured case had a halogen, a precursor or a large ligand, or was on Mo or a silicide.", "Against 9 binding energies of H, O and small molecules on Ru, Rh and Ir, derived from measurements, the mean absolute error was 0.33 eV (29% of the mean size) in rev-vdW-DF2, 0.49 (43%) in r²SCAN+rVV10, 0.33 (29%) in optB88-vdW and 0.29 (25%) in RPBE. In rev-vdW-DF2, all of them were too strong. RPBE's error is mostly that of NH₃ and two alkanes, which it binds too weakly or not at all. In rev-vdW-DF2, 7 differences between them of over 0.2 eV (0.61 on average) were 25% off, and 100% had the right sign. So rev-vdW-DF2 missed our pass mark (0.2 eV and 25%, with differences under 50% off and 85% right in sign). Trends between faces are barely tested. No measured case had a halogen, a precursor or a large ligand, or was on Mo or a compound."], "this_network": {"fragments": 91, "steps": {"with a saddle": 126, "with an estimated top": 1, "dropped, since a fragment of theirs falls apart by itself": 1}, "layers": 18}, "how_steps_are_given": "Each functional's list is the reaction energy and the barrier (electronic, in eV), and log10 of the rate constant per second at 200, 300 and 400 °C. All are for the bare face, and count from reactants that lie apart, so crowding changes them. A rate is the constant times each reactant's coverage, and a landing's is for one site at its dose's pressure. The bonds and the prefactor are rev-vdW-DF2's, and the prefactor goes with the electronic barrier at 300 °C. The lists of fastest steps rank only scissions, chosen transfers and desorption, and not additions or most other reverse steps, which may be faster.", "cycle": {"simulation": "rev-vdW-DF2's at 325 °C", "outcome": "self-limited growth", "its last cycle's balance for each Co atom, to two figures, without traces but with side reactions, which an endless supply of gas can make huge": "Co(iPr-dad)2(g) + 520 SiHCl3(g) → CoSi(s) + 180 SiCl4(g) + 3.6 CH3CHCH2(g) + 0.29 CH3CCH(g) + 340 SiCl2(g) + 0.093 C2H4(g) + 4 HCN(g) + 180 H2(g) + 160 HCl(g)", "route": "One closed route along that cycle's net flows, for one unit of CoSi. Others run beside it, so its net reaction needn't be the balance. This route uses up CoSi in the dose of Co(iPr-dad)2, unlike the simulated dose as a whole, which gains it. On balance this route takes up no H2.", "net": {"reaction": "Co(iPr-dad)2(g) + 2 SiHCl3(g) → CoSi(s) + SiCl4(g) + 4 CH3CHCH2(g) + 4 HCN(g) + 2 H2(g) + 2 HCl(g)", "electronic energy, and free energy at 200, 300 and 400 °C with each gas at 1 bar, in eV": {"rev-vdW-DF2": [8.43, -0.23, -1.8, -3.37], "r²SCAN+rVV10": [9.71, 1.05, -0.52, -2.09], "optB88-vdW": [8.55, -0.11, -1.69, -3.26], "RPBE": [5.76, -2.9, -4.48, -6.05]}, "agreement": "The functionals agree on the sign at 300 °C, where they differ by up to 3.96 eV, or 187% of its mean size.", "by_other_methods": {"about": "Enthalpy at 298 K, partly from measurement. The gases and the solid's free atoms are in each method, in Gaussians, with rev-vdW-DF2's vibrations. The atoms condense by their elements' measured enthalpies of sublimation (CRC Handbook, 2000), and a compound forms from its elements in rev-vdW-DF2. It has no spin–orbit coupling, whose lowering of a heavy atom would put deposition further downhill. No rate or simulation uses it. Against the tabulated enthalpies of 12 reductions of gaseous halides and oxides by H₂, the mean absolute error was 0.46 eV (20% of the mean size) in ωB97M-V, 0.55 (23%) in ωB97M(2) and 0.35 (15%) in CCSD(T). So ωB97M-V missed our pass mark (0.5 eV and 15%). On the 26 reactions by which the slabs' methods were checked, the mean absolute error was 0.72 eV (21% of the mean size) in ωB97M-V, 0.85 (25%) in ωB97M(2) and 0.32 (9.4%) in CCSD(T). On the 3 that burn ligands, the mean absolute error was 1.68 eV (2.7% of the mean size) in ωB97M-V, 1.68 (2.7%) in ωB97M(2) and 0.32 (2.1%) in CCSD(T) (on the 1 that gave a value). No scored case had Rh or Ir. The double hybrid ωB97M(2) can break down on Ni and Co complexes: it gives 4.0 eV for Ni(CO)4 → Ni + 4 CO, over twice CCSD(T)'s 1.9. No scored case had Co.", "enthalpy_at_25_°C_eV": {"ωB97M-V": 6.86, "ωB97M(2)": 6.88}}}, "doses": [{"dose": "Co(iPr-dad)2", "sum": "CoSi(s) + Co(iPr-dad)2(g) → Co2Si(s) + 4 HCN(g) + 4 CHCC* + 12 H2(g)", "steps": [{"step": "Co(iPr-dad)2(g) → Co(iPr-dad)2*", "rev-vdW-DF2": [-2.17, 0.0, 3.6, 3.6, 3.6], "r²SCAN+rVV10": [-2.12, 0.0, 3.6, 3.6, 3.6], "optB88-vdW": [-2.29, 0.0, 3.6, 3.6, 3.6], "RPBE": [0.75, 0.75, -14.5, -13.0, -11.9]}, {"step": "Co(iPr-dad)2* → Co(iPr-dad)* + iPr-dad*", "note": "Its top is the highest of several saddles.", "rev-vdW-DF2": [-2.52, 0.0, 13.0, 13.1, 13.1], "r²SCAN+rVV10": [-2.57, 0.0, 13.0, 13.1, 13.1], "optB88-vdW": [-2.24, 0.0, 13.0, 13.1, 13.1], "RPBE": [-2.08, 0.07, 12.7, 12.8, 12.9], "bonds_at_the_saddle": "Co–N 2.72 Å", "log10_prefactor": 13.1}, {"step": "Co(iPr-dad)* → Co(CH3CH(CH3)NCHCNCH(CH3)CH3)* + H*", "rev-vdW-DF2": [-0.04, 0.68, 8.5, 9.5, 10.2], "r²SCAN+rVV10": [-0.21, 0.62, 9.1, 10.0, 10.6], "optB88-vdW": [0.11, 0.73, 7.9, 9.0, 9.8], "RPBE": [0.23, 0.36, 11.7, 12.0, 12.2], "bonds_at_the_saddle": "C–H 1.60 Å", "log10_prefactor": 15.5}, {"step": "Co(CH3CH(CH3)NCHCNCH(CH3)CH3)* → Co* + CH3CH(CH3)NCHCNCH(CH3)CH3*", "rev-vdW-DF2": [0.6, 1.19, 0.8, 3.0, 4.6], "r²SCAN+rVV10": [0.74, -1.9, 0.8, 2.7], "optB88-vdW": [0.55, 1.09, 1.9, 3.9, 5.4], "RPBE": [0.45, 0.92, 3.7, 5.4, 6.6], "bonds_at_the_saddle": "Co–C 3.60 Å", "log10_prefactor": 13.5}, {"step": "iPr-dad* → CH3CH(CH3)NCHCNCH(CH3)CH3* + H*", "rev-vdW-DF2": [-0.22, 0.49, 9.8, 10.5, 11.0], "r²SCAN+rVV10": [-0.3, 0.52, 9.4, 10.2, 10.7], "optB88-vdW": [-0.2, 0.52, 9.5, 10.2, 10.7], "RPBE": [-0.13, 0.59, 8.7, 9.6, 10.2], "bonds_at_the_saddle": "C–H 1.48 Å", "log10_prefactor": 14.8}, {"step": "CH3CH(CH3)NCHCNCH(CH3)CH3* → CH3CH(CH3)NCCHNC(CH3)CH3* + H*", "times": "2", "rev-vdW-DF2": [0.49, 0.86, 4.4, 5.8, 6.8], "r²SCAN+rVV10": [0.51, 0.88, 4.2, 5.6, 6.6], "optB88-vdW": [0.55, 0.94, 3.6, 5.1, 6.2], "RPBE": [1.05, 2.4, 4.1, 5.4], "bonds_at_the_saddle": "C–H 1.72 Å", "log10_prefactor": 13.3}, {"step": "CH3CH(CH3)NCCHNC(CH3)CH3* → CH3CH(CH3)NCCHN* + CH3CCH3*", "times": "2", "rev-vdW-DF2": [0.17, 1.3, 0.8, 3.1, 4.8], "r²SCAN+rVV10": [-0.01, 1.5, -1.4, 1.3, 3.2], "optB88-vdW": [0.18, 1.11, 2.8, 4.8, 6.2], "RPBE": [0.09, 0.84, 5.6, 7.1, 8.2], "bonds_at_the_saddle": "C–N 2.13 Å", "log10_prefactor": 14.5}, {"step": "CH3CH(CH3)NCCHN* → CH3C(CH3)NCCHN* + H*", "times": "2", "rev-vdW-DF2": [0.51, 1.0, 3.2, 4.9, 6.0], "r²SCAN+rVV10": [0.49, 0.98, 3.5, 5.1, 6.2], "optB88-vdW": [0.61, 1.13, 1.9, 3.7, 5.1], "RPBE": [0.68, 3.2, 4.6], "bonds_at_the_saddle": "C–H 1.68 Å", "log10_prefactor": 13.7}, {"step": "CH3C(CH3)NCCHN* → CH3C(CH2)NCCHN* + H*", "times": "2", "rev-vdW-DF2": [0.11, 0.58, 7.4, 8.3, 8.9], "r²SCAN+rVV10": [0.13, 0.58, 7.3, 8.3, 8.9], "optB88-vdW": [0.13, 0.64, 6.8, 7.8, 8.5], "RPBE": [0.29, 0.78, 5.3, 6.5, 7.5], "bonds_at_the_saddle": "C–H 1.72 Å", "log10_prefactor": 13.4}, {"step": "CH3C(CH2)NCCHN* → CH3C(CH)NCCHN* + H*", "times": "2", "rev-vdW-DF2": [0.54, 0.75, 7.2, 8.4, 9.3], "r²SCAN+rVV10": [0.6, 0.78, 6.9, 8.2, 9.1], "optB88-vdW": [0.51, 0.77, 7.0, 8.2, 9.1], "RPBE": [0.44, 0.64, 8.4, 9.4, 10.1], "bonds_at_the_saddle": "C–H 1.70 Å", "log10_prefactor": 15.0}, {"step": "CH3C(CH)NCCHN* → CH3C(CH)NC* + HCN*", "times": "2", "rev-vdW-DF2": [0.26, 1.15, 1.9, 4.0, 5.5], "r²SCAN+rVV10": [0.21, 1.18, 1.6, 3.7, 5.2], "optB88-vdW": [0.19, 1.4, 3.5, 5.1], "RPBE": [-0.03, 1.08, 2.7, 4.6, 5.9], "bonds_at_the_saddle": "C–C 1.96 Å", "log10_prefactor": 14.1}, {"step": "CH3C(CH)NC* → CH3CCH* + CN*", "times": "2", "rev-vdW-DF2": [0.43, 0.98, 3.0, 4.7, 5.9], "r²SCAN+rVV10": [0.37, 0.94, 3.5, 5.1, 6.3], "optB88-vdW": [0.39, 1.09, 1.8, 3.7, 5.1], "RPBE": [0.35, 1.3, -0.4, 1.9, 3.5], "bonds_at_the_saddle": "N–C 2.06 Å", "log10_prefactor": 13.3}, {"step": "CH3CCH3* → CH3CCH2* + H*", "times": "2", "rev-vdW-DF2": [-0.13, 0.25, 11.3, 11.7, 12.0], "r²SCAN+rVV10": [-0.08, 0.27, 11.1, 11.5, 11.8], "optB88-vdW": [-0.14, 0.27, 11.1, 11.5, 11.8], "RPBE": [-0.11, 0.28, 11.0, 11.4, 11.7], "bonds_at_the_saddle": "C–H 1.75 Å", "log10_prefactor": 13.9}, {"step": "CH3CCH2* → CH3CCH* + H*", "times": "2", "rev-vdW-DF2": [0.71, 1.1, 2.7, 4.5, 5.8], "r²SCAN+rVV10": [0.73, 1.13, 2.4, 4.3, 5.6], "optB88-vdW": [0.72, 1.23, 3.3, 4.8], "RPBE": [0.71, 1.24, 3.3, 4.7], "bonds_at_the_saddle": "C–H 1.61 Å", "log10_prefactor": 14.2}, {"step": "CH3CCH* → CH3CC* + H*", "times": "4", "rev-vdW-DF2": [0.78, 6.2, 7.4, 8.3], "r²SCAN+rVV10": [0.4, 0.72, 6.9, 8.0, 8.8], "optB88-vdW": [0.89, 4.9, 6.4, 7.4], "RPBE": [0.34, 1.07, 3.1, 4.9, 6.1], "bonds_at_the_saddle": "C–H 1.78 Å", "log10_prefactor": 14.3}, {"step": "CH3CC* → CH2CC* + H*", "times": "4", "rev-vdW-DF2": [0.53, 0.91, 4.0, 5.5, 6.5], "r²SCAN+rVV10": [0.43, 0.82, 5.0, 6.3, 7.2], "optB88-vdW": [0.71, 1.14, 1.7, 3.5, 4.8], "RPBE": [0.86, 1.29, 0.0, 2.2, 3.7], "bonds_at_the_saddle": "C–H 1.76 Å", "log10_prefactor": 13.5}, {"step": "CH2CC* → CHCC* + H*", "times": "4", "rev-vdW-DF2": [0.18, 0.79, 5.1, 6.4, 7.3], "r²SCAN+rVV10": [0.23, 0.87, 4.2, 5.6, 6.7], "optB88-vdW": [0.18, 0.85, 4.5, 5.8, 6.8], "RPBE": [0.35, 0.99, 2.9, 4.6, 5.8], "bonds_at_the_saddle": "C–H 1.51 Å", "log10_prefactor": 13.3}, {"step": "CN* + H* → HCN*", "times": "2", "rev-vdW-DF2": [0.51, 7.9, 8.8, 9.5], "r²SCAN+rVV10": [-0.09, 0.52, 7.8, 8.8, 9.5], "optB88-vdW": [-0.11, 0.56, 7.3, 8.4, 9.1], "RPBE": [-0.09, 0.56, 7.3, 8.4, 9.1], "bonds_at_the_saddle": "C–H 1.51 Å", "log10_prefactor": 13.3}, {"step": "HCN* → HCN(g)", "times": "4", "rev-vdW-DF2": [1.27, 1.27, 3.6, 5.8, 7.4], "r²SCAN+rVV10": [1.48, 1.48, 1.3, 4.0, 5.8], "optB88-vdW": [1.21, 1.21, 4.3, 6.4, 7.8], "RPBE": [10.0, 11.1, 11.9], "log10_prefactor": 17.0}, {"step": "2 H* → H2*", "times": "12", "rev-vdW-DF2": [-0.21, 0.22, 11.6, 12.0, 12.3], "r²SCAN+rVV10": [-0.26, 0.16, 12.2, 12.5, 12.7], "optB88-vdW": [-0.2, 0.26, 11.1, 11.6, 11.9], "RPBE": [-0.21, 0.26, 11.1, 11.6, 11.9], "bonds_at_the_saddle": "H–H 1.97 Å", "log10_prefactor": 13.9}, {"step": "H2* → H2(g)", "times": "12", "rev-vdW-DF2": [0.66, 0.66, 8.5, 9.6, 10.3], "r²SCAN+rVV10": [0.83, 0.83, 6.6, 8.0, 9.0], "optB88-vdW": [0.59, 0.59, 9.2, 10.2, 10.8], "RPBE": [0.44, 0.44, 10.8, 11.5, 11.9], "log10_prefactor": 15.3}, {"step": "Co* → Co(s)", "note": "r²SCAN+rVV10's energy is left out, since the adatom's borrowed change with spin wouldn't cancel against the solid's own. That functional's simulation still uses it.", "reaction_energy_eV": {"rev-vdW-DF2": -1.12, "optB88-vdW": -1.08, "RPBE": -0.96}}, {"step": "2 CoSi(s) → Co2Si(s) + Si*", "times": "1/2", "reaction_energy_eV": {"rev-vdW-DF2": 0.94, "r²SCAN+rVV10": 0.9, "optB88-vdW": 0.84, "RPBE": 0.96}}, {"step": "1/2 Co(s) + Si* → 1/2 CoSi2(s)", "times": "2", "reaction_energy_eV": {"rev-vdW-DF2": -0.59, "r²SCAN+rVV10": -0.55, "optB88-vdW": -0.58, "RPBE": -0.57}}, {"step": "2/3 CoSi2(s) → 1/3 Co2Si(s) + Si*", "times": "3/2", "reaction_energy_eV": {"rev-vdW-DF2": 0.38, "r²SCAN+rVV10": 0.41, "optB88-vdW": 0.39, "RPBE": 0.38}}]}, {"dose": "SiHCl3", "sum": "Co2Si(s) + 2 SiHCl3(g) → 2 CoSi(s) + SiCl4(g) + 2 HCl(g)", "steps": [{"step": "SiHCl3(g) → SiHCl3*", "times": "2", "rev-vdW-DF2": [0.0, 4.8, 4.8, 4.8], "r²SCAN+rVV10": [-1.27, 0.0, 4.8, 4.8, 4.8], "optB88-vdW": [-1.19, 0.0, 4.8, 4.8, 4.8], "RPBE": [0.01, 0.01, 0.4, 0.7, 0.9]}, {"step": "SiHCl3* → SiCl3* + H*", "times": "2", "note": "In DFT further bonds parted beyond its top.", "rev-vdW-DF2": [0.01, 13.0, 13.0, 13.0], "r²SCAN+rVV10": [-0.49, 0.0, 13.0, 13.1, 13.1], "optB88-vdW": [-0.45, 0.15, 11.6, 11.9, 12.0], "RPBE": [-0.65, 0.04, 12.9, 12.9, 12.9], "bonds_at_the_saddle": "Si–H 2.49 Å", "log10_prefactor": 13.2}, {"step": "SiCl3* → SiCl2* + Cl*", "rev-vdW-DF2": [0.05, 11.6, 11.9, 12.0], "r²SCAN+rVV10": [-0.08, 0.09, 11.9, 12.1, 12.2], "optB88-vdW": [0.19, 0.19, 11.1, 11.5, 11.9], "RPBE": [0.22, 0.22, 10.8, 11.3, 11.6], "bonds_at_the_saddle": "Cl–Si 2.69 Å", "log10_prefactor": 12.9}, {"step": "SiCl2* → SiCl* + Cl*", "rev-vdW-DF2": [-0.06, 0.23, 10.1, 10.5, 10.8], "r²SCAN+rVV10": [0.01, 0.23, 10.1, 10.5, 10.8], "optB88-vdW": [-0.06, 0.22, 10.2, 10.6, 10.9], "RPBE": [-0.01, 0.19, 10.5, 10.8, 11.1], "bonds_at_the_saddle": "Cl–Si 3.58 Å", "log10_prefactor": 12.5}, {"step": "SiCl* → Cl* + Si*", "rev-vdW-DF2": [0.03, 0.09, 11.6, 11.8, 11.9], "r²SCAN+rVV10": [-0.03, 0.1, 11.5, 11.7, 11.8], "optB88-vdW": [0.04, 0.09, 11.7, 11.8, 11.9], "RPBE": [-0.03, 0.09, 11.7, 11.8, 11.9], "bonds_at_the_saddle": "Si–Cl 3.07 Å", "log10_prefactor": 12.6}, {"step": "SiCl3* + Cl* → SiCl4*", "rev-vdW-DF2": [1.24, 1.76, -6.1, -2.8, -0.5], "r²SCAN+rVV10": [1.22, 1.86, -7.1, -3.7], "optB88-vdW": [1.18, 1.75, -5.9, -2.7, -0.4], "RPBE": [0.98, 1.8, -6.5, -3.2, -0.8], "bonds_at_the_saddle": "Si–Cl 2.10 Å", "log10_prefactor": 12.7}, {"step": "SiCl4* → SiCl4(g)", "rev-vdW-DF2": [0.63, 0.63, 9.9, 10.9, 11.5], "r²SCAN+rVV10": [0.74, 0.74, 8.7, 9.9, 10.7], "optB88-vdW": [0.71, 0.71, 9.0, 10.2, 10.9], "RPBE": [-0.26, 0.0, 13.0, 13.1, 13.1], "log10_prefactor": 16.4}, {"step": "Cl* + H* → HCl*", "times": "2", "rev-vdW-DF2": [0.93, 1.02, 3.5, 5.3, 6.6], "r²SCAN+rVV10": [0.99, 1.09, 2.8, 4.8, 6.1], "optB88-vdW": [0.93, 1.06, 3.1, 5.0, 6.3], "RPBE": [0.89, 1.0, 3.7, 5.5, 6.8], "bonds_at_the_saddle": "Cl–H 1.53 Å", "log10_prefactor": 14.3}, {"step": "HCl* → HCl(g)", "times": "2", "rev-vdW-DF2": [0.47, 0.47, 10.0, 10.7, 11.2], "r²SCAN+rVV10": [0.57, 0.57, 8.9, 9.8, 10.4], "optB88-vdW": [0.47, 0.47, 10.0, 10.7, 11.2], "RPBE": [0.04, 0.04, 13.0, 13.1, 13.1], "log10_prefactor": 14.8}, {"step": "1/3 Co2Si(s) + Si* → 2/3 CoSi2(s)", "times": "3", "reaction_energy_eV": {"rev-vdW-DF2": -0.38, "r²SCAN+rVV10": -0.41, "optB88-vdW": -0.39, "RPBE": -0.38}}, {"step": "CoSi2(s) → CoSi(s) + Si*", "times": "2", "reaction_energy_eV": {"rev-vdW-DF2": 0.09, "r²SCAN+rVV10": 0.16, "optB88-vdW": 0.17, "RPBE": 0.09}}]}, {"dose": "H2", "sum": "4 CHCC* + 10 H2(g) → 4 CH3CHCH2(g)", "steps": [{"step": "H2(g) → H2*", "times": "10", "rev-vdW-DF2": [-0.66, 0.0, 5.8, 5.7, 5.7], "r²SCAN+rVV10": [-0.83, 0.0, 5.8, 5.7, 5.7], "optB88-vdW": [-0.59, 0.0, 5.8, 5.7, 5.7], "RPBE": [-0.44, 0.0, 5.8, 5.7, 5.7]}, {"step": "H2* → 2 H*", "times": "10", "rev-vdW-DF2": [0.21, 0.43, 9.6, 10.2, 10.7], "r²SCAN+rVV10": [0.26, 0.42, 9.6, 10.3, 10.7], "optB88-vdW": [0.2, 9.2, 9.9, 10.4], "RPBE": [0.21, 0.47, 9.1, 9.8, 10.4], "bonds_at_the_saddle": "H–H 1.97 Å", "log10_prefactor": 14.0}, {"step": "CHCC* + H* → CH2CC*", "times": "4", "rev-vdW-DF2": [-0.18, 0.61, 6.4, 7.6, 8.4], "r²SCAN+rVV10": [-0.23, 0.64, 6.2, 7.4, 8.2], "optB88-vdW": [-0.18, 5.9, 7.2, 8.0], "RPBE": [-0.35, 0.64, 6.1, 7.4, 8.2], "bonds_at_the_saddle": "C–H 1.51 Å", "log10_prefactor": 13.0}, {"step": "CH2CC* + H* → CH3CC*", "times": "4", "rev-vdW-DF2": [-0.53, 0.38, 8.9, 9.6, 10.1], "r²SCAN+rVV10": [-0.43, 0.39, 8.7, 9.5, 10.0], "optB88-vdW": [-0.71, 0.43, 8.3, 9.1, 9.7], "RPBE": [-0.86, 0.43, 8.4, 9.2, 9.8], "bonds_at_the_saddle": "C–H 1.76 Å", "log10_prefactor": 12.9}, {"step": "CH3CC* + H* → CH3CCH*", "times": "4", "rev-vdW-DF2": [0.32, 9.0, 9.6, 10.0], "r²SCAN+rVV10": [-0.4, 0.32, 9.1, 9.7, 10.1], "optB88-vdW": [0.43, 7.8, 8.6, 9.2], "RPBE": [-0.34, 0.73, 4.7, 6.0, 7.0], "bonds_at_the_saddle": "C–H 1.78 Å", "log10_prefactor": 12.4}, {"step": "CH3CCH* + H* → CH3CHCH*", "times": "4", "rev-vdW-DF2": [-0.79, 0.56, 7.1, 8.1, 8.9], "r²SCAN+rVV10": [-0.83, 0.47, 8.1, 8.9, 9.5], "optB88-vdW": [-0.81, 0.68, 5.8, 7.0, 7.9], "RPBE": [-0.87, 0.77, 4.9, 6.3, 7.3], "bonds_at_the_saddle": "C–H 1.61 Å", "log10_prefactor": 13.0}, {"step": "CH3CHCH* + H* → CH3CHCH2*", "times": "4", "rev-vdW-DF2": [-0.1, 0.9, 3.5, 5.2, 6.3], "r²SCAN+rVV10": [-0.06, 0.9, 3.5, 5.2, 6.4], "optB88-vdW": [-0.11, 0.96, 2.8, 4.6, 5.9], "RPBE": [-0.15, 0.9, 3.5, 5.2, 6.4], "bonds_at_the_saddle": "C–H 1.42 Å", "log10_prefactor": 13.1}, {"step": "CH3CHCH2* → CH3CHCH2(g)", "times": "4", "rev-vdW-DF2": [1.32, 1.32, 4.0, 6.3, 7.8], "r²SCAN+rVV10": [1.47, 1.47, 2.4, 5.0, 6.8], "optB88-vdW": [1.29, 1.29, 4.4, 6.6, 8.1], "RPBE": [0.49, 0.49, 12.9, 13.1, 13.1], "log10_prefactor": 17.9}]}]}, "competing_reactions": {"fastest_steps_of_each_reactant_and_ligand": {"Co(iPr-dad)2*": [{"step": "Co(iPr-dad)2* → Co(iPr-dad)* + iPr-dad*", "values": "as above"}, {"step": "Co(iPr-dad)2* → Co(CH3CH(CH3)NCHCNCH(CH3)CH3)(iPr-dad)* + H*", "rev-vdW-DF2": [-2.06, 0.82, 7.6, 8.9, 9.9], "r²SCAN+rVV10": [-2.1, 0.99, 5.7, 7.4, 8.6], "optB88-vdW": [-1.91, 0.85, 7.3, 8.6, 9.6], "RPBE": [-1.4, 0.31, 13.0, 13.1, 13.1], "bonds_at_the_saddle": "C–H 1.79 Å", "log10_prefactor": 16.1}, {"step": "Co(iPr-dad)2* → Co(iPr-dad)2(g)", "rev-vdW-DF2": [2.17, 2.17, 0.0, 4.0, 6.7], "r²SCAN+rVV10": [2.12, 2.12, 0.5, 4.4, 7.1], "optB88-vdW": [2.29, 2.29, -1.3, 2.9, 5.8], "RPBE": [-0.75, 0.0, 13.0, 13.1, 13.1], "log10_prefactor": 23.0}], "SiHCl3*": [{"step": "SiHCl3* → SiCl3* + H*", "values": "as above"}, {"step": "SiHCl3* → SiHCl2* + Cl*", "rev-vdW-DF2": [11.7, 11.9, 12.0], "r²SCAN+rVV10": [-0.89, 0.0, 13.0, 13.0, 12.9], "optB88-vdW": [-0.51, 0.22, 10.7, 11.0, 11.3], "RPBE": [-0.68, 0.11, 11.8, 12.0, 12.1], "bonds_at_the_saddle": "Si–Cl 2.95 Å", "log10_prefactor": 12.9}, {"step": "SiHCl3* → SiHCl3(g)", "rev-vdW-DF2": [4.6, 6.6, 8.0], "r²SCAN+rVV10": [1.27, 1.27, 3.8, 6.0, 7.5], "optB88-vdW": [1.19, 1.19, 4.6, 6.6, 8.0], "RPBE": [-0.01, 0.0, 13.0, 13.1, 13.1], "log10_prefactor": 17.1}], "H2*": [{"step": "H2* → 2 H*", "values": "as above"}, {"step": "H2* → H2(g)", "values": "as above"}], "iPr-dad*": [{"step": "iPr-dad* → CH3CH(CH3)NCHCNCH(CH3)CH3* + H*", "values": "as above"}, {"step": "iPr-dad* → iPr-dad(g)", "rev-vdW-DF2": [2.8, 2.8, -9.3, -4.2, -0.6], "r²SCAN+rVV10": [3.16, 3.16, -13.2, -7.4, -3.4], "optB88-vdW": [2.74, 2.74, -8.7, -3.7, -0.2], "RPBE": [0.53, 0.53, 13.0, 13.1, 13.1], "log10_prefactor": 20.4}]}, "the_precursor_alone": {"about": "One dose and purge of the precursor on the clean face at 400 °C, in rev-vdW-DF2's simulation.", "gases_given_off_less_taken_up_per_nm2": {"H2(g)": 16, "HCN(g)": 5.3, "Co(iPr-dad)2(g)": -1.3, "CH3CH(CH3)NCCHNC(CH3)CH3(g)": 0.043, "iPr-dad(g)": 0.0052}, "left_on_each_nm2": {"CHCC*": 5.2, "C2*": 0.15}, "one_of_its_routes": "CoSi(s) + Co(iPr-dad)2(g) → Co2Si(s) + 4 HCN(g) + 4 CHCC* + 12 H2(g)", "steps": [{"step": "Co(iPr-dad)2(g) → Co(iPr-dad)2*", "values": "as above"}, {"step": "Co(iPr-dad)2* → Co(iPr-dad)* + iPr-dad*", "values": "as above"}, {"step": "Co(iPr-dad)* → Co(CH3CH(CH3)NCHCNCH(CH3)CH3)* + H*", "values": "as above"}, {"step": "Co(CH3CH(CH3)NCHCNCH(CH3)CH3)* → Co* + CH3CH(CH3)NCHCNCH(CH3)CH3*", "values": "as above"}, {"step": "iPr-dad* → CH3CH(CH3)NCHCNCH(CH3)CH3* + H*", "values": "as above"}, {"step": "CH3CH(CH3)NCHCNCH(CH3)CH3* → CH3CH(CH3)NCCHNC(CH3)CH3* + H*", "times": "2", "values": "as above"}, {"step": "CH3CH(CH3)NCCHNC(CH3)CH3* → CH3CH(CH3)NCCHN* + CH3CCH3*", "times": "2", "values": "as above"}, {"step": "CH3CH(CH3)NCCHN* → CH3C(CH3)NCCHN* + H*", "times": "2", "values": "as above"}, {"step": "CH3C(CH3)NCCHN* → CH3C(CH2)NCCHN* + H*", "times": "2", "values": "as above"}, {"step": "CH3C(CH2)NCCHN* → CH3C(CH)NCCHN* + H*", "times": "2", "values": "as above"}, {"step": "CH3C(CH)NCCHN* → CH3C(CH)NC* + HCN*", "times": "2", "values": "as above"}, {"step": "CH3C(CH)NC* → CH3CCH* + CN*", "times": "2", "values": "as above"}, {"step": "CH3CCH3* → CH3CCH2* + H*", "times": "2", "values": "as above"}, {"step": "CH3CCH2* → CH3CCH* + H*", "times": "2", "values": "as above"}, {"step": "CH3CCH* → CH3CC* + H*", "times": "4", "values": "as above"}, {"step": "CH3CC* → CH2CC* + H*", "times": "4", "values": "as above"}, {"step": "CH2CC* → CHCC* + H*", "times": "4", "values": "as above"}, {"step": "CN* + H* → HCN*", "times": "2", "values": "as above"}, {"step": "HCN* → HCN(g)", "times": "4", "values": "as above"}, {"step": "2 H* → H2*", "times": "12", "values": "as above"}, {"step": "H2* → H2(g)", "times": "12", "values": "as above"}, {"step": "Co* → Co(s)", "values": "as above"}, {"step": "2 CoSi(s) → Co2Si(s) + Si*", "values": "as above"}, {"step": "Co(s) + Si* → CoSi(s)", "reaction_energy_eV": {"rev-vdW-DF2": -1.09, "r²SCAN+rVV10": -0.94, "optB88-vdW": -1.0, "RPBE": -1.05}}]}, "by_thermodynamics": {"about": "Each reactant's most favourable overall reaction by itself or with the film, whatever its rate, among the calculated solids and this network's gases, by rev-vdW-DF2's free energy at 300 °C.", "Co(iPr-dad)2": {"reaction": "7 CoSi(s) + Co(iPr-dad)2(g) → 4 Co2Si(s) + Si3N4(s) + 8 C(s) + 8 CH4(g)", "electronic energy, and free energy at 200, 300 and 400 °C with each gas at 1 bar, in eV": {"rev-vdW-DF2": [-10.19, -14.91, -15.75, -16.57], "r²SCAN+rVV10": [-11.01, -15.74, -16.58, -17.4], "optB88-vdW": [-11.07, -15.79, -16.63, -17.46], "RPBE": [-9.34, -14.06, -14.9, -15.73]}, "agreement": "The functionals agree on the sign at 300 °C, where they differ by up to 1.73 eV, or 11% of its mean size."}, "SiHCl3": {"reaction": "1/4 CoSi(s) + SiHCl3(g) → 1/4 CoSi2(s) + 3/4 SiCl4(g) + 1/2 H2(g)", "electronic energy, and free energy at 200, 300 and 400 °C with each gas at 1 bar, in eV": {"rev-vdW-DF2": [-0.05, -0.13, -0.14], "r²SCAN+rVV10": [-0.06, -0.13, -0.14, -0.16], "optB88-vdW": [-0.03, -0.1, -0.11], "RPBE": [0.04, -0.03, -0.04, -0.05]}}, "H2": "none"}, "decomposition_in_the_gas": {"method": "Single points in Gaussian bases in our DFT code, on PBE0-D3(BJ) structures, for the single steps that a search with the learned potential OrbMol-v2 found likeliest. Saddles have transition-state theory's rates, and bonds that break without one a ceiling, from rejoining at every collision. The rates are for 10 Pa of the vapour in 100 Pa of N2, and are forward ones alone, so less is lost where the products rejoin. Surfaces, chains and routes of several steps aren't counted, and can be far faster. Against 5 measured rates of silanes' and aluminium alkyls' eliminations at high pressure, the rates were off by a mean factor of 18.1 in ωB97M-V, 19.8 in PBE0-D3(BJ) and 86.0 in r²SCAN-D4. As free-energy barriers, in ωB97M-V, 8 differences between them of over 0.2 eV (0.68 on average) were 29% off, and 100% had the right sign. So ωB97M-V missed our pass mark (tenfold, with differences under 50% off and 85% right in sign). No transition metal's rate was checked, nor the slowing at low pressure. These rates aren't in the simulation.", "Co(iPr-dad)2": {"fastest_at_400_°C": "Co(iPr-dad)2 → Co(CH3CH(CH3)NCHCHNCHCH3)(iPr-dad) + CH3", "doubts": ["The total lacks Co(iPr-dad)2 → Co(CH3CH(CH3)NCHCHNH)(iPr-dad) + CH3CHCH2, which has no rate but may be faster."], "log10 of a ceiling on the calculated channels' forward rate per second at 200, 300 and 400 °C": {"ωB97M-V": [-4.6, -0.4, 2.6], "PBE0-D3(BJ)": [-3.8, 0.3, 3.2], "r²SCAN-D4": [-2.3, 1.6, 4.3], "ωB97M(2)": [-4.8, -0.5, 2.5]}}, "SiHCl3": {"fastest_at_400_°C": "SiHCl3 → SiCl2 + HCl", "log10 of the calculated channels' forward rate per second at 200, 300 and 400 °C": {"ωB97M-V": [-18.0, -12.5, -8.6], "PBE0-D3(BJ)": [-16.2, -11.0, -7.4], "r²SCAN-D4": [-15.6, -10.5, -7.0], "ωB97M(2)": [-18.8, -13.1, -9.2], "CCSD(T)": [-18.4, -12.8, -8.9]}}, "H2": {"fastest_at_400_°C": "H2 → 2 H", "log10 of a ceiling on the calculated channels' forward rate per second at 200, 300 and 400 °C": {"ωB97M-V": [-39.8, -31.6, -25.8], "PBE0-D3(BJ)": [-38.0, -30.1, -24.5], "r²SCAN-D4": [-39.4, -31.3, -25.6], "ωB97M(2)": [-39.8, -31.6, -25.8], "CCSD(T)": [-40.2, -31.9, -26.1]}}}}, "simulated_growth": {"about": "Simulated every 25 °C. Growth is the metal's atoms a nm² in the last cycle, and counts from 0.15. It's unlimited, as in chemical vapour deposition, if it's over 30 or if a dose of the precursor by itself still deposits over a quarter as much after 200 to 1,900 s of it, on the shared steps, which lack any traps or routes that this cycle's add. That deposit may then still be changing, by tenfold or more. What one reactant deposits otherwise is named at about that share, and etching is a net loss of the metal. Such rates assume an endless supply of gas. Self-limited growth needn't be saturated, since the cycle may clear the residues that stop a reactant by itself. A window is where growth is self-limited, the metal's share of the deposit is within 9 at.% of the film's, the precursor doesn't go on depositing with its residues, and no foreign solid is named. One is named only if it's favoured at the end of every dose (in unlimited growth, of the precursor's), among the elements and the incomplete set of compounds, nearly all binary, that were calculated. The face also has to hold over one atom a nm² of each of its foreign elements, even if only in whole ligands, so a solid may be favoured within a window too. Of several, the one that gains most for each of its atoms is named, though another may be more stable. All four functionals put every checked deposition from a halide, a carbonyl or RuO4 too far uphill, by about half of its enthalpy's mean size, so a lack of growth, or etching, may be false even where they agree.", "doubt": "At 275 °C in r²SCAN+rVV10 the deposit's ratio of Si to Co is over an eighth off 1, so some or all of it is another silicide or the metal, though it counts as CoSi. The precursor's carbon has no sink in the model's main runs, so any that stays shuts the face, and limits the growth by assumption. A lack of deposition by the precursor alone, or a window's upper end, is therefore no sign that it's stable. In the other limit, if its carbon can also become graphite with no barrier, which may be too easy, the precursor alone first goes on depositing at 275 °C in rev-vdW-DF2. Only bare C atoms and chains become graphite, so any other fragments can jam the face, and delay that by over 100 K. Up to 400 °C the film is etched as CoCl2 in only some functionals (400 °C in optB88-vdW; 325 to 400 °C in RPBE), so that may be their error. At 325 °C that gas's vapour pressure is about 1e-1 Pa in rev-vdW-DF2, 1e-4 Pa in r²SCAN+rVV10, 1e-2 Pa in optB88-vdW and 1e9 Pa in RPBE. Whether rev-vdW-DF2 has a window rests on which adsorbates are assumed to crowd each other.", "rev-vdW-DF2": {"outcomes": {"50 to 100 °C": "no growth of CoSi, with solid Si3N4 favoured", "125 to 175 °C": "self-limited growth, with solid Si3N4 favoured", "200 °C": "self-limited growth, with solid SiC favoured", "225 to 400 °C": "self-limited growth", "425 to 650 °C": "etching; a dose converts or removes nearly all of the main solid within reach, so the amounts may depend on that assumed depth"}, "°C": [100, 150, 200, 250, 300, 350, 400], "Co in a cycle": [0.061, 0.36, 1.0, 1.3, 1.3, 1.3, 1.3], "Si in a cycle": [0.062, 0.37, 1.0, 1.3, 1.3, 1.4, 1.3], "Co from the precursor alone, with no sink for its carbon": [0.021, 0.016, 0, 0, 0, 0, 0], "Co from the precursor alone, if its residues can form solids, and its carbon graphite, with no barrier": [0.021, 0.016, 0.0053, 0.84, 1.7, 8.8], "still_changing_in_the_last_cycle": "125 to 150 °C", "C left in broken ligands by its first dose": [14, 14, 15, 16, 16, 16, 16], "at_100_°C_where_the_cycles_give_no_growth": {"left_on_each_nm2": {"SiCl3*": 1.9, "Cl*": 1.3, "CH3C(CH)NCCHN*": 1.1}}}, "r²SCAN+rVV10": {"outcomes": {"50 to 75 °C": "no growth of CoSi, with solid Si3N4 favoured", "100 to 125 °C": "no growth of CoSi, with solid Si3N4 favoured; a dose converts or removes nearly all of the main solid within reach, so the amounts may depend on that assumed depth", "150 to 200 °C": "no growth of CoSi, with solid Si3N4 favoured", "225 to 250 °C": "self-limited growth, off the film's composition, with solid Si3N4 favoured", "275 °C": "self-limited growth; a dose converts or removes nearly all of the main solid within reach, so the amounts may depend on that assumed depth", "300 to 550 °C": "self-limited growth", "575 to 600 °C": "etching", "625 to 650 °C": "etching; a dose converts or removes nearly all of the main solid within reach, so the amounts may depend on that assumed depth"}, "°C": [100, 150, 200, 250, 300, 350, 400], "Co in a cycle": [0, 0.055, 0.75], "Si in a cycle": [0.018, 0.11, 1.1], "Co from the precursor alone, with no sink for its carbon": [0, 0, 0, 0, 0, 0], "Co from the precursor alone, if its residues can form solids, and its carbon graphite, with no barrier": [0, 0, 0.011, 0, 0.66, 1.7, 10], "C left in broken ligands by its first dose": [14, 14, 14, 14, 15, 14, 15], "at_200_°C_where_the_cycles_give_no_growth": {"left_on_each_nm2": {"Si*": 12, "CH3C(CH)N*": 3.9, "Cl*": 0.29, "SiCl*": 0.28}, "most_limiting_step": "CH3C(CH3)NH* → CH3C(CH3)NH(g), in the dose and purge of H2. Its barrier on the bare face is 1.96 eV. Made ten times faster both ways, it raises the growth a few cycles later from 0.055 to 0.19, the most of 59 tried that pile up no residue. Over the last 20 of 200 more cycles the mean growth is 0.2 with that haste, and 0.055 without."}}, "optB88-vdW": {"outcomes": {"50 to 100 °C": "no growth of CoSi, with solid Si3N4 favoured", "125 to 150 °C": "self-limited growth, off the film's composition, with solid Si3N4 favoured", "175 °C": "self-limited growth, off the film's composition, with solid C favoured", "200 to 250 °C": "self-limited growth", "275 to 350 °C": "self-limited growth, off the film's composition", "375 °C": "no growth of CoSi", "400 °C": "etching", "425 to 650 °C": "etching; a dose converts or removes nearly all of the main solid within reach, so the amounts may depend on that assumed depth"}, "°C": [100, 150, 200, 250, 300, 350, 400], "Co in a cycle": [0.044, 0.77, 1.1, 1.4, 1.4, 0.97, -1.9], "Si in a cycle": [0.044, 0.43, 1.1, 1.4, 0.41, 0, -1.9], "Co from the precursor alone, with no sink for its carbon": [0.015, 0.029, 0, 0, 0, 0, 0.013], "Co from the precursor alone, if its residues can form solids, and its carbon graphite, with no barrier": [0.015, 0.029, 0, 0.0064, 0.5, 1.6, 4.6], "C left in broken ligands by its first dose": [14, 14, 13, 16, 16, 16, 16], "at_100_°C_where_the_cycles_give_no_growth": {"left_on_each_nm2": {"Cl*": 4.6, "CH3CH(CH3)NCCHN*": 1.5, "CH3C(CH)NCCHN*": 0.92, "SiCl3*": 0.31}, "most_limiting_step": "CH3C(CH)NCCHN* → CH3C(CH)NC* + HCN*, in the dose and purge of SiHCl3. Its barrier on the bare face is 1.20 eV. Made ten times faster both ways, it raises the growth a few cycles later from 0.044 to 0.095, the most of 27 tried that pile up no residue. Over the last 20 of 200 more cycles the mean growth is 0.1 with that haste, and 0.044 without."}}, "RPBE": {"outcomes": {"50 to 300 °C": "no growth of CoSi", "325 to 450 °C": "etching", "475 to 650 °C": "etching; a dose converts or removes nearly all of the main solid within reach, so the amounts may depend on that assumed depth"}, "°C": [100, 150, 200, 250, 300, 350, 400], "Co in a cycle": [0, 0, 0, 0, -0.065, -0.7, -2.3], "Si in a cycle": [0, 0, 0, 0, -0.065, -0.7, -2.3], "Co from the precursor alone, with no sink for its carbon": [0, 0, 0, 0, 0, 0, 0], "Co from the precursor alone, if its residues can form solids, and its carbon graphite, with no barrier": [0, 0, 0, 0, 0, 0, 0], "C left in broken ligands by its first dose": [0, 0, 0, 0, 0, 0, 0], "at_300_°C_where_the_cycles_give_no_growth": {"left_on_each_nm2": {}}}, "rev-vdW-DF2, if every adsorbate crowds every other": {"50 °C": "no growth of CoSi, with solid Si3N4 favoured", "75 °C": "no growth of CoSi, with solid C favoured", "100 °C": "no growth of CoSi, with solid Si3N4 favoured", "125 to 200 °C": "self-limited growth, with solid Si3N4 favoured", "225 to 450 °C": "self-limited growth, off the film's composition", "475 to 525 °C": "etching", "550 to 650 °C": "etching; a dose converts or removes nearly all of the main solid within reach, so the amounts may depend on that assumed depth"}, "rev-vdW-DF2, if a metal atom can join or leave the film with one halogen, as at a kink": {"50 to 100 °C": "no growth of CoSi, with solid Si3N4 favoured", "125 to 175 °C": "self-limited growth, with solid Si3N4 favoured", "200 °C": "self-limited growth, with solid SiC favoured", "225 to 400 °C": "self-limited growth", "425 to 650 °C": "etching; a dose converts or removes nearly all of the main solid within reach, so the amounts may depend on that assumed depth"}}, "one_simulated_cycle": {"about": "Cycle 3 of rev-vdW-DF2's simulation at 325 °C, on each nm². Only the largest amounts are given.", "doses": [{"dose": "Co(iPr-dad)2", "gases_given_off_less_taken_up": {"H2(g)": 16, "HCN(g)": 5.3, "Co(iPr-dad)2(g)": -1.3, "CH3CH(CH3)NCCHNC(CH3)CH3(g)": 0.024}, "left_after_its_purge": {"CHCC*": 5.2, "C2*": 0.071}, "change_in_solids": {"Co2Si(s)": 0.5, "CoSi(s)": 0.34}}, {"dose": "SiHCl3", "gases_given_off_less_taken_up": {"SiHCl3(g)": -690, "SiCl2(g)": 450, "H2(g)": 240, "SiCl4(g)": 240, "HCl(g)": 210, "SiH2Cl2(g)": 0.016, "HCN(g)": 0.0058}, "left_after_its_purge": {"CHCC*": 5.2, "Cl*": 4.3, "SiCl3*": 0.32, "Si*": 0.29, "SiCl*": 0.2, "C2*": 0.1}, "change_in_solids": {"CoSi(s)": 0.98, "Co2Si(s)": -0.5, "CoSi2(s)": 0.029}}, {"dose": "H2", "gases_given_off_less_taken_up": {"H2(g)": -16, "HCl(g)": 5.4, "CH3CHCH2(g)": 4.8, "CH3CCH(g)": 0.39, "SiHCl3(g)": 0.05, "CH4(g)": 0.023}, "left_after_its_purge": {"Si*": 0.81}, "change_in_solids": {}}]}, "simulated_window_up_to_400_°C": {"rev-vdW-DF2": "225 to 400 °C", "r²SCAN+rVV10": "275 to 400 °C", "optB88-vdW": "200 to 250 °C", "RPBE": "none", "agreement": "The functionals disagree on whether there is one.", "rev-vdW-DF2, if every adsorbate crowds every other": "none", "rev-vdW-DF2, if a metal atom can join or leave the film with one halogen, as at a kink": "225 to 400 °C", "what the precursor's own deposition leaves of each window if its carbon can also become graphite with no barrier": {"rev-vdW-DF2": "225 to 275 °C", "r²SCAN+rVV10": "275 °C", "optB88-vdW": "200 to 250 °C"}, "caveat": "Within rev-vdW-DF2's window, a long dose of the precursor by itself favours solid C. It might go on decomposing on that solid, which the model can't show, so a real window may end far lower.", "solids_within_a_cycle": "At 325 °C rev-vdW-DF2 favours solid C after Co(iPr-dad)2, by 0.91 eV an atom; and C after SiHCl3, by 0.85 eV an atom. The model keeps such atoms on top, for another dose to remove, so a real film may be less pure, or that solid.", "self-limited growth, without the window's other conditions": {"rev-vdW-DF2": "125 to 400 °C", "r²SCAN+rVV10": "225 to 400 °C", "optB88-vdW": "125 to 350 °C", "RPBE": "none"}}}